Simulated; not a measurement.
{"formula": "LaIr2In7", "space_group": "I4/mmm", "property": "Mössbauer parameters", "of": {"nucleus": "193Ir"}, "method": {"name": "r²SCAN", "program": "dft", "known_error": "These runs use's own PAW data, which differ from the ground state's."}, "notes": ["Spin–orbit coupling is left out, which can move the gradients at and beside Ir and In. In our tests it moved some heavy elements' by next to nothing, and Bi's in Bi₂Se₃ by over half."], "values": {"sites": {"Ir": {"isomer_shift_mm_per_s": -0.18, "quadrupole_splitting_mm_per_s": -0.65, "Vzz_1e21_V_per_m2": -4.18, "asymmetry": 0, "Vzz_axis": "along c"}}}, "structure": {"cell": {"a": 4.626, "c": 21.972}, "sites": [["La", "2a", 0, 0, 0], ["Ir", "4e", 0, 0, 0.1749], ["In", "2b", 0, 0, 0.5], ["In", "4d", 0, 0.5, 0.25], ["In", "8g", 0, 0.5, 0.1112]], "relaxed_in": "r²SCAN", "starting_structure": "a calculated one, made by putting other elements into a structure from the Materials Project or the Crystallography Open Database and relaxing it with the learned potential PET-OMat"}, "ground_state": {"method": "r²SCAN", "program": "dft", "energy_above_hull_meV_per_atom": 30, "magnetic_order": "none"}, "notes_on_the_results": {"notes": ["The parameters are for atoms at rest. Velocities are for the γ ray of 73 keV. The splitting has the sign of eQVzz, for the ground level's tabulated quadrupole moment Q of +751 mb (Stone, IAEA, INDC(NDS)-0833, 2021).", "By Löwdin's projections in the DFT code, Ir's d orbitals hold 8.26 electrons, and dxy + dx²−y² − (dxz + dyz)/2 − dz² is −0.02, with z along the axis of Vzz. These counts move charge from anions to cations, so they compare only between sites with like neighbours, and to about 0.03 electron. A positive imbalance makes Vzz more positive, but uneven p orbitals, which aren't counted, often outweigh it.", "The isomer shift is against Ir metal, from the density at the nucleus by a straight line that is fitted to the measured shifts of 7 sites. So few sites make the known error itself unsure, and five of them are complex ions, which we calculated in salts of our own choice."]}, "run_times": {"this_property": ["r²SCAN single point with electric field gradients (10 atoms, 1,944 k-points): 2.6 min on 4 vCPUs (Intel Xeon).", "r²SCAN single point with electric field gradients on a coarser k-mesh as a check (10 atoms, 800 k-points): 44 s on 4 vCPUs (Intel Xeon).", "r²SCAN single point (10 atoms, 512 k-points): 33 s on 4 vCPUs (AMD EPYC).", "Together these used 16 vCPU-minutes."]}}